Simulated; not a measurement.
{"formula": "WSeS", "space_group": "P-3m1", "property": "dielectric response", "method": {"name": "r²SCAN perturbation theory for the field, and r²SCAN+rVV10 finite displacements for the vibrations, at 0 K", "program": "our DFT code"}, "notes": ["In our tests on crystals that have gaps under 1.5 eV and no Pb or Bi, the electronic permittivity was up to 40% off.", "The indices and the reflectance, at normal incidence, hold well below the gap and above the vibrations, and the polarisability is by Clausius and Mossotti's relation. A single permittivity is a mean over directions, and the single index and the reflectance follow from the mean electronic permittivity. The principal indices are listed lowest first, and the birefringence is their spread.", "Tensors have x along a and y in the plane of a and b, and a Born tensor is that of the atom at its site's listed position, with a row for each direction of the field.", "The listed frequencies are harmonic, at Γ and transverse, with each degenerate set given once. Stability away from Γ wasn't calculated.", "The values leave out spin–orbit coupling."], "caution": "The crystal's structure or ground state is in some doubt; see the notes after the results.", "values": {"static_permittivity": 11.3, "electronic_permittivity": 11.2, "ionic_permittivity": 0.1, "refractive_index": 3.35, "principal_refractive_indices": [2.419, 3.73, 3.73], "birefringence": 1.311, "reflectance_below_the_gap": 0.292, "electronic_polarisability_Å3_per_formula_unit": 10.7, "static_permittivity_tensor": [[14.1, 0, 0], [0, 14.1, 0], [0, 0, 5.87]], "electronic_permittivity_tensor": [[13.9, 0, 0], [0, 13.9, 0], [0, 0, 5.85]], "born_charges_e": [{"site": "W", "mean": -0.64, "tensor": [[-0.76, 0, 0], [0, -0.76, 0], [0, 0, -0.41]]}, {"site": "Se", "mean": 0.5, "tensor": [[0.64, 0, 0], [0, 0.64, 0], [0, 0, 0.24]]}, {"site": "S", "mean": 0.14, "tensor": [[0.12, 0, 0], [0, 0.12, 0], [0, 0, 0.18]]}], "infrared_active_frequencies_cm-1": [204, 283, 331, 420], "permittivity_that_each_adds": [0.08, 0.0, 0.02, 0.0], "other_optical_frequencies_cm-1": [23, 40, 205, 286, 331, 425], "highest_polar_longitudinal_frequency_cm-1": 420}, "measured": ["Measured on WSSe (Janus 2H-type monolayer, P3m1): highest zone-centre phonon 420 cm⁻¹ (monolayer, 298 K, Raman).", "Measured on WSSe (Janus 2H-type monolayer, P3m1): highest zone-centre phonon 423 cm⁻¹ (monolayer, 10 K, Raman)."], "structure": {"cell": {"a": 3.234, "c": 12.83}, "sites": [["W", "2d", "1/3", "2/3", 0.2402], ["Se", "2d", "1/3", "2/3", 0.6274], ["S", "2d", "1/3", "2/3", 0.879]], "relaxed_in": "r²SCAN+rVV10", "starting_structure": "a calculated one from the Materials Project"}, "ground_state": {"method": "r²SCAN+rVV10", "program": "our DFT code", "energy_above_hull_meV_per_atom": 11, "magnetic_order": "none"}, "notes_on_the_results": {"notes": ["Of the 0.10 that the ions add to the mean permittivity, 0.08 comes from the vibration at 204 cm⁻¹ (kinetic energy 71% Se, 16% W and 13% S) and 0.02 from that at 331 cm⁻¹ (76% S and 22% W). The polar vibrations' mean frequency, weighted by what each adds and taken over inverse squares, is 219 cm⁻¹.", "The lowest optical vibration's kinetic energy is 63% W, 27% Se and 11% S, and the highest one's 84% S and 16% W.", "The structure's symmetry forbids piezoelectricity.", "The remaining notes are on the crystal's structure and ground state.", "Only estimates put some other structures of this formula higher, so one may still be lower. They rest on stored DFT results in VASP's r²SCAN+rVV10, shifted by a fit to the scale of our DFT code's r²SCAN+rVV10. Only the shift depends on structures that a learned potential relaxed.", "At its size, the gap in r²SCAN+rVV10 is typically 20 to 40% too narrow, by our tests, and can be under half the real one."], "on_the_method": {"known_error": "In our tests against measurements, in r²SCAN, electronic permittivities over 5, in transition metals' compounds, were typically 16% too high (12 crystals), and static ones under 20 in those compounds were 13% off (10, mostly measured at room temperature)."}}, "run_times": {"this_property": ["Our DFT code, r²SCAN+rVV10 finite-difference Γ-point phonons with their ground state (6 atoms, 225 k-points): 17 s on 16 vCPUs (AMD EPYC).", "Our DFT code, r²SCAN DFPT permittivity and Born charges with their ground state (6 atoms, 225 k-points, 225-point k-mesh for the density and further k-points of its own for the field's response): 11 s on 16 vCPUs (AMD EPYC).", "Together these used 7.5 vCPU-minutes."]}}